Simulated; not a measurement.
{"formula": "LaF3", "space_group": "P-3c1", "property": "barrier to an ion's migration", "of": {"ion": "La", "charge": 3, "mechanism": "vacancy", "path": "the easiest"}, "method": {"name": "HSE06 in a supercell, on paths from nudged elastic bands in the learned potential PET-MAD", "program": "The DFT code, with UPET 0.3.1 and ASE 3.30 for the paths", "known_error": "In our tests on 21 barriers of charged defects in insulators, nearly all of them vacancies, HSE06 missed the measured one by 0.16 eV on average and was too low in 17, where r²SCAN missed by 0.13 eV; none of those had a charge of over 2, for which supercells err more."}, "notes": ["The barrier is the least energy, above the lowest form of one isolated vacancy, at which the hops that were found join into an endless path. The energy to make the vacancy, its binding to other defects, and zero-point motion are left out.", "The supercell has 72 atoms and repeats every 10.3 Å, with the crystal's lattice held. The vacancy is made by removing La³⁺, against a uniform background charge, so no polaron goes with it. A real vacancy may take a lower charge than that. The lattice is r²SCAN's, and HSE06's own could give another barrier. The potential has no notion of charge, so its own energies may be those of another charge.", "The potential's own figures and the size corrections come from structures that the learned potential PET-MAD relaxed and DFT didn't. The potential was trained on r²SCAN, and has no notion of charge.", "Each energy has its own size correction, for the strain between the defect and its periodic copies, which the potential finds in a cell of 288 atoms. By a sum over point charges, the charge's interaction with its copies makes the barrier too high by about 2.5 eV divided by the static permittivity, which wasn't calculated.", "HSE06 samples the supercell's whole zone with one special k-point.", "The limiting hop is that of DFT's path, and needn't be the one that sets the potential's own barrier.", "The search follows a limited number of forms and hops, and can miss a lower path.", "Fixed settings of the search for hops, unless a run says otherwise: BFGS relaxes the defect's forms to 0.015 eV/Å or for 150 steps, whichever comes first. Each hop is first relaxed halfway along, in up to 5 of the roomiest ways past the atoms in between. Only hops that may bear on a barrier, and a few more, get a band, by one of those ways. Another way gets one only if its middle lies below that band's top, so a lower way can be missed. A band starts with 5 to 9 images between its ends, and has springs of 1 eV/Å² and the improved tangent. FIRE moves it to 0.3 eV/Å or for 25 steps, and then, with its top image climbing and looser limits for the others, to 0.04 eV/Å or for 80 steps. A band that passes a resting place is split there. A top image that hasn't settled is then moved on its own, by BFGS. A hop is given up if its ends relax to other places, if over 0.12 eV/Å is left on its top image, or if an atom jumps over 2.2 Å between images. In a larger cell BFGS relaxes each form and saddle to 0.01 eV/Å or for 110 steps, with a saddle kept from moving along its unstable mode, or along its band if none is found. It counts as lost there if its fastest atom's distance to one of its 4 nearest neighbours changes by over 0.3 Å. Any band still running 120 minutes into the search is stopped, and so is any relaxation at 180 minutes.", "Fixed settings of the denser bands in PET-MAD: up to 12 hops that still have no saddle, and may decide the easiest path or the barrier that was asked for, get such bands from two starts, and keep the lower. Those have 7 to 35 images between their ends, whatever number the run has set, and springs of 5 eV/Å². FIRE moves them whole for up to 250 steps, and only then do their top images climb, by BFGS. They are given up 220 minutes into the search, and in this potential the search's other two limits on time are 180 minutes longer than usual.", "Fixed settings of DFT's correction of a hop: it takes up to 10 quasi-Newton steps, which start from the potential's force constants and move no atom over 0.2 Å. They end once the next is predicted to change the energy by under 0.02 eV, or 0.06 after the last that is allowed, and that change is added. A saddle whose first forces reach 0.15 eV/Å (rms) is also tested by a step off it, if any step is left. HSE06 takes its own such steps after the semilocal functional's, from that one's geometry and force constants wherever it has settled the cell.", "The remaining notes are on the crystal's structure and ground state.", "The gap of a halide in r²SCAN is typically 25 to 35% too narrow, by our tests."], "caution": "Some of these results are doubtful; see the notes after them.", "values": {"barrier_eV": 2.17, "path_crosses_the_crystal": "along c", "hops_calculated_in_DFT": [{"between": "two La sites", "length_Å": 4.32, "direction": "in the ac plane", "saddle_above_the_lowest_form_eV": 2.17}, {"between": "two La sites", "length_Å": 4.42, "saddle_above_the_lowest_form_eV": 2.28}], "neighbours_of_the_moving_ion": {"at_the_limiting_saddle": "6 F at 2.24 to 2.44 Å", "nearest_other_atom_there": "F at 2.99 Å", "nearest_F_when_it_is_on_its_lattice_site": "9 at 2.42 to 2.63 Å"}, "size_correction_in_the_barrier_eV": -0.06, "by_the_learned_potential_alone": {"barrier_eV": 2.0, "energies_along_the_limiting_hop_without_size_correction_eV": [0.05, 0.22, 1.08, 1.71, 2.08, 1.72, 1.08, 0.22, 0.04], "limiting_hop_bows_by_Å": 0.1}}, "structure": {"cell": {"a": 7.184, "c": 7.35}, "sites": [["La", "6f", 0.3419, 0, 0.25], ["F", "2a", 0, 0, 0.25], ["F", "4d", "1/3", "2/3", 0.1828], ["F", "12g", 0.0562, 0.3678, 0.9187]], "relaxed_in": "r²SCAN", "starting_structure": "a measured one from the Crystallography Open Database"}, "ground_state": {"method": "r²SCAN", "program": "dft", "energy_above_hull_meV_per_atom": 0, "magnetic_order": "none"}, "notes_on_the_results": {"notes": ["The path that was followed crosses the crystal along c. With other hops, which only the potential followed here and puts no higher than the limiting one, a path crosses the crystal in all three directions.", "For comparison, r²SCAN by the DFT code puts the limiting saddle 2.20 eV above the same form of the vacancy, with the same correction for the cell's size, where HSE06 has 2.17.", "On the vacancy as r²SCAN had relaxed it, HSE06 found forces of 0.09 eV/Å (rms), and took 1 step, which moved atoms by up to 0.06 Å. On the saddle as r²SCAN had relaxed it, HSE06 found forces of 0.09 eV/Å (rms), and took 1 step, which moved atoms by up to 0.06 Å.", "Of 6 candidate hops, the potential has a finished band for 3. The search dropped 2 of the 6 beforehand, for lying over about 5 eV halfway or for sliding to another resting place. With no correction for the cell's size, it has the limiting hop's top at 2.08 eV. The lowest hop that this calculation left to the potential is one of 4.25 Å along ⟨1 −1 0⟩, with its top at 2.96 eV. Those with no finished band include one of 4.10 Å along ⟨1 −1 0⟩, whose roughly relaxed middle lies at 2.79 eV.", "In the supercell the potential has 1.95 eV for the saddle that limits its own easiest path, and on the same structures, with no atom moved, a second potential, PET-OMat, has 1.88 eV."]}, "run_times": {"this_property": ["HSE06 single point (24 atoms, 18 k-points): 15 s on 16 vCPUs (AMD EPYC).", "r²SCAN single point (24 atoms, 18 k-points): 5 s on 4 vCPUs (AMD EPYC).", "The learned potential PET-MAD, relaxations and nudged elastic bands for a vacancy's hops, then single points of the smaller cell in PET-OMat (71 atoms, at least 3 paths, minima and saddles relaxed again with 287 atoms): 79 min on 16 vCPUs (AMD EPYC).", "The learned potential PET-MAD, finite-difference Hessian to precondition DFT's steps, 3 runs (71 atoms): 48 to 73 s each on 4 vCPUs (AMD EPYC), summing to 2.9 min.", "r²SCAN single point, 6 runs (71 atoms, 1 k-point, charged cell): 13 to 31 s each on 4 vCPUs, summing to 1.9 min.", "HSE06 single point, 6 runs (71 atoms, 1 k-point, charged cell): 35 to 63 s each on 16 vCPUs (Intel Xeon), summing to 4.7 min.", "Together these used 23 vCPU-hours."]}}